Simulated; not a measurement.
{"fragment": "CHC", "formula": "C2H", "face": "Ir(100)", "about": "Part of a network of reactions for the thermal atomic layer deposition of Ir on itself. The slab was cut from the crystal at rev-vdW-DF2's lattice (a = 3.859 Å), and is 7.7 Å thick, with its lowest 60% of atoms held. In rev-vdW-DF2 its surface energy is 22% above that of the lowest face that was tried, (111). In rev-vdW-DF2's tests of this slab with Cl, CO and an adatom, a finer k-mesh than the energies' moved an energy of adsorption by up to 0.009 eV (0.5%), a wider cell (where the site was the same) by 0.02 eV (0.9%), and more held layers by 0.06 eV (3.3%), where the percentages are of those energies' mean size. This face is as it was cut. A real clean Ir(100) takes on a denser, nearly hexagonal top layer, which many adsorbates undo, and which wasn't calculated.", "method": "Plane-wave PAW DFT. rev-vdW-DF2 made the structures and vibrations, from starts that learned potentials proposed, and r²SCAN+rVV10, optB88-vdW and RPBE are single points on those structures. optB88-vdW is close kin to rev-vdW-DF2, so their agreement shows little, and RPBE has no dispersion, so it binds large fragments too weakly. A star marks what is adsorbed. Each fragment is alone in its cell on a clean face, where a film that grows is crowded and rough. Energies are electronic, with no zero-point energy unless they say so. The slab is Ir80, with its lowest 48 atoms held, in a cell of 1.19 nm² by 25 Å, with a dipole correction. Its k-mesh is 2×2 shifted for structures and 3×3 shifted for energies, which are extrapolated from a Gaussian smearing of 0.2 eV. Each energy had a search for lower electronic states. rev-vdW-DF2's also tested for a magnet, and the other methods have spin only where it found one. Free molecules and solids were relaxed in rev-vdW-DF2 too, in cells and meshes of their own, and each method has one cutoff for them and the slab. Atoms count as bonded within 1.22 times the sum of their covalent radii plus 0.1 Å, and hollows of different stacking aren't told apart. Wavenumbers are with the slab held still, so by the reduced mass the stretch of a bond to one of its atoms is too low, by up to about half where that atom is much the lighter.", "search": "The learned potential PET-MAD relaxed 40 starts, which were made by docking it at random sites. It then tried 16 changes to the lowest. Another learned potential relaxed 96 more starts. DFT relaxed 2 of the proposed structures.", "known_errors": ["Against 9 binding energies of H, O and small molecules on Ru, Rh and Ir, derived from measurements, the mean absolute error was 0.33 eV (29% of the mean size) in rev-vdW-DF2, 0.49 (43%) in r²SCAN+rVV10, 0.33 (29%) in optB88-vdW and 0.29 (25%) in RPBE. In rev-vdW-DF2, all of them were too strong. RPBE's error is mostly that of NH₃ and two alkanes, which it binds too weakly or not at all. In rev-vdW-DF2, 7 differences between them of over 0.2 eV (0.61 on average) were 25% off, and 100% had the right sign. So rev-vdW-DF2 missed our pass mark (0.2 eV and 25%, with differences under 50% off and 85% right in sign). Trends between faces are barely tested. No measured case had a halogen, a precursor or a large ligand, or was on Mo or a compound.", "A random 75 early fragments were searched again, about three times as hard and from another seed. In rev-vdW-DF2 that found a state over 0.1 eV lower (3% of a mean formation energy) in 6 of them, by at most 0.8 eV. The larger ones among them had had about 50 to 65 starts on PET-MAD, where later ones have 112."], "formation_energy_eV": {"reaction": "2 CH4(g) → CHC* + 3.5 H2(g)", "rev-vdW-DF2": 1.64, "r²SCAN+rVV10": 1.77, "optB88-vdW": 1.74, "RPBE": 2.34, "range": "0.70 eV, 37% of their mean size (0.13 eV without RPBE)", "signs": "agree"}, "in_rev-vdW-DF2": {"bonded": "C to 2 Ir (×2)", "bonds_to_the_slab_Å": {"C1–Ir(s)": [1.99, 1.99], "C2–Ir(s)": [2.11, 2.11]}, "own_bonds_Å": {"C1–C2": 1.41, "C2–H3": 1.09}, "bader_charge_e": -0.43, "bader_charges_e": {"C1": -0.3, "C2": -0.25, "H3": 0.12}, "work_function_eV": {"clean": 5.81, "with_it": 5.56}, "d_band_centre_of_the_bonded_atoms_when_clean_eV": -2.02, "largest_move_of_a_slab_atom_Å": 0.1, "wavenumbers_cm-1": "226 326 399 483 518 694 946 1195 3080", "structure_Å": "C1 0.00 0.00 1.19; C2 0.00 1.35 1.59; H3 0.00 1.77 2.59; Ir(s) -1.37 -0.94 0.09; Ir(s) 1.37 -0.94 0.09; Ir(s) -1.37 1.85 0.07; Ir(s) 1.37 1.85 0.07"}, "run_times": ["a search for a fragment's poses with the learned potential PET-MAD (83 atoms): 199 s on 16 vCPUs (AMD EPYC).", "relaxations with a learned potential, and not DFT (83 atoms): 14 s on one shared H100.", "rev-vdW-DF2 relaxation of a slab, 3 runs (80 to 83 atoms): 58 to 599 s each on 16 vCPUs (AMD EPYC, Intel Xeon).", "rev-vdW-DF2 single point on a slab, with a search for lower electronic states, 3 runs (80 to 83 atoms): 29 to 641 s each on 16 vCPUs (AMD EPYC).", "r²SCAN+rVV10 single point on a slab, with a search for lower electronic states, 2 runs (80 to 83 atoms): 193 to 472 s each on 16 vCPUs (AMD EPYC, Intel Xeon).", "optB88-vdW single point on a slab, with a search for lower electronic states, 2 runs (80 to 83 atoms): 49 to 85 s each on 16 vCPUs (AMD EPYC).", "RPBE single point on a slab, with a search for lower electronic states, 2 runs (80 to 83 atoms): 56 to 65 s each on 16 vCPUs (AMD EPYC).", "rev-vdW-DF2 force constants of an adsorbate by finite differences in the DFT code (83 atoms): 545 s on 16 vCPUs (AMD EPYC)."]}